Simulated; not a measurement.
{"material": "amorphous Ge₁₃Se₅₁Te₃₆", "family": "infrared chalcogenide glasses", "design": {"base": "Se", "second": "Te", "second_percent": 36, "third": "Ge", "third_percent": 13, "fourth": null, "fourth_percent": 0}, "nominal_atomic_percent": {"Ge": 13.0, "Se": 51.0, "Te": 36.0}, "method": "A learned potential (a NEP) cooled 6 melts of about 100 atoms (starting temperature 1200 K) at 0.7 K/ps, under 0.3 GPa, and another, PET-MAD, annealed them. r²SCAN+rVV10 then relaxed each glass's atoms and volume at 0 K. The melts were cooled under a load, which was chosen to bring six trial glasses near their measured densities. So fast a quench leaves more disorder than a real glass has, and the composition may really crystallise or unmix. VASP then calculated the cells in r²SCAN+rVV10 at one k-point, without spin. A cell counts as relaxed if no force is over 0.15 eV/Å. A learned potential proposes how the ions follow a strain or a field, and directions in which it slides are pinned. That can leave one cell's modulus a fifth too high. The moduli are Voigt's averages, an upper bound. Neighbours are counted within 0.4 Å of the sum of their covalent radii but not across four-membered rings, and their means are over the atoms. The mean bond length averages each kind of bond's median. The formation energy is from the elements' crystals and molecules, whose runs had their own cutoff and k-meshes, with no correction. The electrons' responses are plain r²SCAN's. The spectrum is of independent electrons on a finer mesh, with the empty bands raised by HSE06's shift. Tauc's line is fitted where α is 100,000 to 400,000 per cm. The index is at 1550 nm, from that spectrum alone. The index leaves out the defects' absorption, below the Tauc gap or under 0.25 eV in r²SCAN. A nearly gapless cell's index can be a fifth from the others'.", "check_against_measurements": {"summary": "Against measurements on chalcogenide films and glasses, this method's mean error, and its root-mean-square error in a change, were: density 3% low and 4% (32 cases, and 1 with no value); Young's modulus 14% low and 20% (32 cases); index 7% high and 11% (18 cases); dielectric constant κ 4% high and 24% (8 cases, and 2 with no value); Tauc gap 22% low and 29% (27 cases). Over amorphous materials of all sorts, they were 1% high and 2% for 50 bond lengths, and 1% high and 13% for 53 coordination numbers. Between like materials the Tauc gap did no better than predicting no change. There were too few cases to judge dielectric constant κ. No formation energy or thermal conductivity was compared.", "properties": {"density": {"bar": "met", "least_change_taken_as_resolved": "10%"}, "Young's modulus": {"bar": "missed, with an error in a change of 20%, against a bar of 13% and 44% for predicting no change", "least_change_taken_as_resolved": "22%"}, "refractive index": {"bar": "missed, with an error in a change of 11%, against a bar of 3.5% and 22% for predicting no change", "least_change_taken_as_resolved": "13%"}, "mean bond length": {"bar": "missed, with an error in a change of 2.7% among films, against a bar of 2% and 22% for predicting no change", "least_change_taken_as_resolved": "4%"}, "mean coordination number": {"bar": "missed, with an error in a change of 13% (15% among films), against a bar of 10% and 69% for predicting no change", "least_change_taken_as_resolved": "17%"}}, "failed": {"Tauc gap, between like materials": "an error in a change of 29%, against a bar of 9% and 24% for predicting no change"}}, "remarks": ["Tauc's line is fitted to the cells' mean r²SCAN spectrum of independent electrons, raised by that much, where α is 100,000 to 400,000 cm⁻¹."], "density_g_per_cm3": {"mean": 4.811, "standard_error": 0.017, "cells": 6}, "youngs_modulus_gpa": {"mean": 15.687, "standard_error": 0.591, "cells": 6}, "refractive_index": {"mean": 3.185, "standard_error": 0.054, "cells": 4}, "static_dielectric_constant": {"mean": 14.631, "standard_error": 0.499, "cells": 2}, "tauc_gap_ev": {"mean": 1.044, "standard_error": 0.037, "cells": 4}, "mean_coordination": {"mean": 2.32, "standard_error": 0.021, "cells": 6}, "mean_bond_length_angstrom": {"mean": 2.519, "standard_error": 0.003, "cells": 6}, "formation_energy_ev_per_atom": {"mean": -0.016, "standard_error": 0.003, "cells": 6}, "reuss_lower_bound_on_youngs_modulus_gpa": 14.337, "neighbours": {"Ge": {"Se": {"number": 3.718, "median_distance_angstrom": 2.387}, "Te": {"number": 0.282, "median_distance_angstrom": 2.616}}, "Se": {"Ge": {"number": 0.948, "median_distance_angstrom": 2.387}, "Se": {"number": 0.275, "median_distance_angstrom": 2.354}, "Te": {"number": 0.765, "median_distance_angstrom": 2.579}}, "Te": {"Ge": {"number": 0.102, "median_distance_angstrom": 2.616}, "Se": {"number": 1.083, "median_distance_angstrom": 2.579}, "Te": {"number": 1.0, "median_distance_angstrom": 2.789}}}, "spectrum": {"note": "Near and below the gap it includes the defect states that so fast a quench leaves.", "photon_energy_ev": [0.5, 1.0, 1.5, 2.0, 2.5, 3.0, 3.5, 4.0], "epsilon_2": [0.012, 1.076, 2.463, 6.392, 8.959, 10.2, 9.986, 8.408]}, "notes_on_the_results": {"remarks": ["Cell 2 gave no response to a field. Its Born charges missed their sum rule by over 0.1 e an atom, as a stalled run's can, and it is left out.", "Cell 4 gave no response to a field. Its Born charges missed their sum rule by over 0.1 e an atom, as a stalled run's can, and it is left out.", "HSE06's highest filled and lowest empty levels at Γ, which may be a defect's, lie 1.39, 1.39, 0.80, 0.67 eV apart in the cells. It puts the six levels on each side of the gap 0.45 eV further apart, on average, than r²SCAN does.", "The cells' own indices are 3.106, 3.088, 3.225, 3.316, and those cells' mean density is 4.801 g/cm³."]}, "run_times": ["melt and quench on a learned NEP in LAMMPS, and an anneal on PET-MAD-S 1.6, 6 runs (100 atoms): 1,336 to 1,431 s each on 4 vCPUs (AMD EPYC).", "r²SCAN+rVV10 relaxation in VASP, 6 runs (100 atoms): 754 to 2,055 s each on 16 vCPUs (AMD EPYC, Intel Xeon).", "r²SCAN response to a field in VASP, 4 runs (100 atoms): 2,480 to 11,367 s each on 16 vCPUs (AMD EPYC, Intel Xeon).", "r²SCAN+rVV10 force constants in VASP, 2 runs (100 atoms): 712 to 726 s each on 16 vCPUs (AMD EPYC, Intel Xeon).", "r²SCAN+rVV10 elastic constants in VASP, 6 runs (100 atoms): 1,032 to 1,551 s each on 16 vCPUs (AMD EPYC, Intel Xeon).", "HSE06 levels in VASP, 4 runs (100 atoms): 237 to 320 s each on 16 vCPUs (AMD EPYC, Intel Xeon).", "r²SCAN optical spectrum in VASP, 4 runs (100 atoms): 794 to 1,422 s each on 16 vCPUs (AMD EPYC)."]}